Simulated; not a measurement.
{"formula": "LiNpAsO", "space_group": "P4/nmm", "property": "relaxed structure and formation energy", "method": {"name": "r²SCAN", "program": "dft", "known_error": "On compounds of Pa to Cm in our tests, with or without rVV10, it missed over 50 measured formation enthalpies by 0.07 to 0.08 eV per atom and 147 volumes by 2.2% on average."}, "notes": ["A learned potential took the relaxation's first steps, and DFT finished it. No distortion of lower symmetry was looked for, except any that an order of spins or orbitals brings, so the crystal may be unstable against one.", "The hull is built from a list of measured and predicted phases of these elements, in the same method. Most of those were relaxed by a learned potential and then loosely by DFT, which in a few left the potential's cell as it was.", "In our tests the cohesive energies of Th to Cm missed by up to 1 eV per atom.", "The states at the Fermi level are averaged over about 0.1 eV.", "The formation energy is relative to bcc Li, α-Np, black As (not its usual form) and O₂ molecules.", "Our list of phases has no other structure of this formula, so none was compared.", "A partly filled 5f shell has several states in r²SCAN, and a calculation can end in one that is up to 0.1 eV per atom above the lowest, with another gap and another ranking of the magnetic orders. In our tests, r²SCAN's volumes for metals with moments on uranium, plutonium or americium ran from 6% too small to 15% too large.", "The moments on neptunium are the spins alone, without the orbital moment, which opposes the spin and is usually as large or larger. The real moments on neptunium, and their order, may be quite different, and in many such metals they vanish.", "Neptunium has no stable isotope, so this crystal is radioactive.", "r²SCAN can give a metal moments that are too large, or that the real one lacks, and can choose the wrong order."], "caution": "Some of these results are doubtful; see the notes after them.", "values": {"formation_energy_eV_per_atom": -2.045, "energy_above_hull_meV_per_atom": 0, "cohesive_energy_eV_per_atom": 4.96, "band_gap_eV": 0.0, "states_at_fermi_level_per_eV_per_atom": 0.06, "unenhanced_sommerfeld_coefficient_mJ_per_K2_per_mol_of_atoms": 0.13, "density_g_per_cm3": 8.36, "volume_Å3_per_atom": 16.62, "magnetic_order": "ferromagnetic", "kind_of_order_is_decided_in_this_method": false, "net_moment_μB_per_formula_unit": 3.01, "formation_energy_with_spin_orbit_eV_per_atom": -2.037, "band_gap_with_spin_orbit_eV": 0.0, "states_at_fermi_level_with_spin_orbit_per_eV_per_atom": null, "dimensions_of_bonding": 3, "is_polar": false, "nearest_neighbours_Å": {"Np–O": 2.32, "Li–As": 2.58}, "neighbours": {"Li": "4 As at 2.58 Å [LiAs₄ tetrahedron, angles 97 to 116°]", "Np": "4 O at 2.32 Å and 4 As at 3.10 Å", "As": "4 Li at 2.58 Å and 4 Np at 3.10 Å", "O": "4 Np at 2.32 Å"}, "shortest_distances_of_other_pairs_Å": {"Li–Li": 2.73, "Li–Np": 3.71, "Np–Np": 3.76}, "lowest_mixture_of_other_formulas": [{"formula": "NpO2", "space_group": "Fm-3m", "share_of_atoms": 0.375, "formation_energy_eV_per_atom": -3.689, "structure_is_from": "the Materials Project"}, {"formula": "Li3NpAs2", "space_group": "P-3m1", "share_of_atoms": 0.375, "formation_energy_eV_per_atom": -1.045, "structure_is_from": "OQMD"}, {"formula": "LiNpAs2", "space_group": "P4/nmm", "share_of_atoms": 0.25, "formation_energy_eV_per_atom": -1.023, "structure_is_from": "Alexandria"}], "energy_above_that_mixture_meV_per_atom": -14}, "structure": {"origin_choice": 2, "cell": {"a": 3.862, "c": 8.914}, "sites": [["Li", "2a", 0.75, 0.25, 0], ["Np", "2c", 0.25, 0.25, 0.3554], ["As", "2c", 0.25, 0.25, 0.8086], ["O", "2b", 0.75, 0.25, 0.5]], "relaxed_in": "r²SCAN", "before_relaxation": {"source": "a calculated one from the Alexandria database", "space_group": "P4/nmm", "origin_choice": 2, "cell": {"a": 3.853, "c": 8.865}, "sites": [["Li", "2a", 0.75, 0.25, 0], ["Np", "2c", 0.25, 0.25, 0.3581], ["As", "2c", 0.25, 0.25, 0.8073], ["O", "2b", 0.75, 0.25, 0.5]]}}, "notes_on_the_results": {"notes": ["The values with spin–orbit coupling rest on a further run, with no atom moved and the spins started along c. All the others leave it out. With Pa to Cm we haven't tested the coupling's effect on the formation energy against measurement, and it can differ much between functionals and between programs. The states vary steeply with energy near the Fermi level, so their average can be far from the density at that level itself.", "Through its 4 As, Li shares edges with 4 Li and 4 Np, and corners with 4 Li (Li–As–Li 97°) and 8 Np. Through its 4 As and 4 O, Np shares faces with 4 Np, edges with 4 Li and 4 Np, and corners with 8 Li and 4 Np.", "The magnetic order is undecided, since an order that lay near or below parallel spins in rougher runs has no final run on this structure.", "A distortion to a lower symmetry strains the crystal by up to 0.4% and shifts atoms by up to 0.01 Å, which is averaged out in the structure that is given.", "It has no gap, as the valence and conduction bands overlap, by at least 0.23 eV. DFT can miss strong correlation in the 5f bands of neptunium, so the real states at the Fermi level may be quite different.", "With spin–orbit coupling it has no gap, as the valence and conduction bands, of both spins together, overlap by at least 0.08 eV. Without it there is none, as they overlap by at least 0.22 eV. The two overlaps come from different k-points, so a change in them needn't all be the coupling's.", "Its bands, in r²SCAN, touch or overlap only slightly, and that functional can close a real gap."]}, "run_times": {"relaxation_and_ground_state": ["The learned potential PET-OMat, first guess at the structure, which DFT may not use (8 atoms): 13 s on 4 vCPUs (Intel Xeon).", "r²SCAN single point, 7 runs (8 atoms): from 24 s (300 k-points, light settings) to 96 s (648 k-points, spin-polarised) on 4 vCPUs (Intel Xeon), summing to 6.5 min.", "r²SCAN single point, 12 runs (spin-polarised): from 16 s (16 atoms, 150 k-points, light settings) to 16 min (32 atoms, 96 k-points, light settings) on 16 vCPUs, summing to 42 min.", "r²SCAN relaxation, 5 runs (spin-polarised): from 76 s (8 atoms, 294 k-points, 6 steps) to 27 min (16 atoms, 336 k-points, 7 steps) on 16 vCPUs, summing to 41 min.", "r²SCAN single point with band energies, 4 runs (8 atoms, 648 k-points, spin-polarised): from 23 s (bands at 8 k-points) to 92 s (bands at 275 k-points) on 16 vCPUs, summing to 3.1 min.", "r²SCAN single point with density of states (8 atoms, 128 k-points, 1,024-point k-mesh for the density of states, spin-polarised): 28 s on 16 vCPUs (Intel Xeon).", "r²SCAN+SOC single point with density of states (8 atoms, 128 k-points, 1,024-point k-mesh for the density of states): 3.7 min on 16 vCPUs (Intel Xeon).", "r²SCAN+SOC single point with band energies (8 atoms, 128 k-points, bands at 21 k-points): 45 s on 16 vCPUs (AMD EPYC).", "Together these used 25 vCPU-hours."]}}